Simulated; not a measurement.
{"material": "amorphous SiO₂/largely crystalline HfO₂ with an oxide layer of 75% Zr and 25% Mg", "family": "dipole layers between amorphous silica and largely crystalline hafnia", "design": {"dopant": "Mg", "codopant": "Zr", "share": 75}, "added_cations_1e14_per_cm2": {"Mg": 1.81, "Zr": 5.44}, "method": "Learned potentials made this structure. NEP89 quenched the two films, and PET-MAD relaxed them, and then, with every mass set to 25 u, melted the middle of the stack at 5000 K, held it at 3200 K for 4.5 ps, cooled it to 1400 K in 9 ps and then to 100 K, and relaxed it. r²SCAN at 500 eV (PAW, Γ point, dipole correction) then relaxed it for up to 12 steps, towards 0.12 eV/Å. Atoms tagged 0 stayed where the potentials put them, and those tagged 2 moved as one body. The undoped stacks' and crystalline oxides' values were calculated beforehand in the DFT code, with the same PAW files. A threshold shift is the vacuum step of a blank, which is the same stack with a layer of HfO₂, less this stack's.", "check_against_measurements": "This method missed its check: for six elements, differences between mean shifts were 0.32 V off, where 0.25 was allowed and predicting no change gives 0.44. That supports a large change's direction, and not its size. The other quantities are unchecked. No measured shift was compared for Zr.", "limits": "There is no silicon channel, gate metal or fixed charge, and the layer was put at the interface by hand. The potentials have no explicit long-range electrostatics. PET-MAD's energies favour large dipoles more than r²SCAN's do, so it probably exaggerates differences between layers. The slab's free faces can set its gap. The melt's height is fixed by an assumed volume for each oxide, which the added thickness mostly repeats.", "note": "This is one small glass. Its step scatters from glass to glass by 0.6 to 1.2 V, depending on the layer, so only the mean of many is a prediction. A state's shares are as the DFT code divides it among the atoms, and another division would give other shares.", "zero_of_the_shifts": "The blank only adds HfO₂ to HfO₂, which should shift nothing, yet its vacuum step lies 0.26 ± 0.05 V from that of the stack with no layer, for an unknown cause. So the zero of these shifts is unsure by about that much, and those from the blank were mostly more negative than the measured ones. This layer's mean shift is negative from the blank and positive from the stack with no layer, so the calculation doesn't show which way it moves a threshold.", "threshold_shift_of_all_cells_V": {"mean": -0.092, "standard_error": 0.061, "cells": 128, "mean_from_the_stack_with_no_layer": 0.173}, "r2SCAN": {"vacuum_step_hafnia_less_silica_eV": -1.621, "slab_gap_eV": 4.452, "highest_filled_state_shares": {"Si": 0.01, "O": 0.95, "Hf": 0.02, "Zr": 0.01, "Mg": 0.0}, "lowest_empty_state_shares": {"Si": 0.0, "O": 0.4, "Hf": 0.6, "Zr": 0.0, "Mg": 0.0}, "threshold_shift_V": -0.354, "largest_force_left_eV_per_angstrom": 0.32, "dopants": {"Mg": {"effective_coordination_number": 4.83, "oxygen_bond_angstrom": 2.086, "share_of_its_oxygens_on_Si": 0.3, "share_of_its_oxygens_on_Hf": 0.7}, "Zr": {"effective_coordination_number": 5.04, "oxygen_bond_angstrom": 2.053, "share_of_its_oxygens_on_Si": 0.46, "share_of_its_oxygens_on_Hf": 0.46}}, "Si_O_Si_bridges": 41, "oxygens_on_one_Si": 14, "O_O_bonds": 0}, "structure_from_the_learned_potentials": {"cell_angstrom": [10.5, 10.5, 29.0], "elements": "Si Si O O O Si O Si Si O O Si O O Si O O O O O O Si O O Si Si Si Si O O O Si O O O O Si O Si O O O O O Si O O O Si O O Si O Si O O Si O O O Si O Si O O O O O Si O Si O O O O Hf O Hf O Hf O O Hf O Hf Hf O O Hf O O O Hf O Hf O Hf O O O Hf O Hf O Hf Hf O Hf O O O O O O O O O O O O Hf O O O O Hf Hf O O Hf O O O Hf Hf Hf O Hf O O Hf O O O Zr O Zr O O Zr O O Mg Zr O O O Zr O O O Mg O Zr O O", "tags": "0110110001000111101101101011110110011101111111001001001110100000110001002121111122221222211212122111112211122121112121212212121212222122211122111111111111111111111111", "positions_angstrom": [[5.265, 9.789, 6.302], [7.567, 5.758, 9.37], [0.973, 8.75, 13.698], [4.364, 3.748, 6.707], [8.579, 5.122, 10.461], [9.835, 8.676, 14.055], [2.082, 4.79, 7.357], [4.171, 7.804, 8.315], [0.012, 1.104, 7.029], [3.126, 9.541, 11.973], [4.382, 6.175, 8.035], [0.307, 8.926, 6.037], [2.952, 1.602, 7.512], [3.493, 9.268, 15.02], [9.582, 9.263, 11.053], [8.704, 0.119, 10.936], [5.338, 8.095, 12.158], [5.263, 8.869, 7.679], [10.09, 2.941, 11.044], [0.688, 9.361, 10.835], [6.665, 4.502, 8.828], [4.51, 9.096, 11.202], [1.81, 2.934, 9.243], [0.81, 10.486, 6.14], [4.151, 10.311, 16.123], [8.231, 9.89, 6.274], [1.902, 9.476, 14.804], [6.276, 6.803, 11.906], [1.368, 3.384, 12.936], [4.26, 1.254, 15.445], [0.596, 0.721, 8.527], [4.239, 4.534, 11.897], [9.628, 2.136, 13.496], [3.448, 6.298, 5.666], [4.139, 8.991, 5.376], [5.418, 5.516, 12.328], [1.885, 10.328, 11.28], [6.796, 2.667, 10.783], [2.056, 1.378, 8.845], [9.217, 8.758, 12.561], [9.18, 8.209, 9.887], [0.116, 9.788, 18.123], [6.657, 6.746, 10.311], [4.114, 2.163, 18.418], [10.04, 4.469, 10.47], [1.155, 0.982, 12.127], [1.498, 8.148, 5.246], [10.365, 4.466, 8.834], [0.295, 2.319, 12.392], [6.758, 9.815, 5.616], [2.825, 8.132, 7.457], [5.86, 3.42, 9.712], [8.307, 6.558, 8.127], [2.994, 7.885, 5.849], [4.079, 8.235, 9.868], [2.683, 0.498, 10.013], [1.496, 4.977, 12.71], [8.932, 0.849, 6.666], [9.374, 9.892, 15.061], [9.318, 9.075, 5.348], [3.603, 5.219, 6.927], [0.397, 2.699, 6.918], [4.455, 2.186, 7.313], [5.073, 0.924, 6.476], [4.541, 4.048, 10.396], [0.36, 5.369, 11.586], [5.297, 2.321, 8.712], [10.45, 8.149, 7.456], [1.056, 3.74, 8.027], [7.468, 6.799, 12.977], [9.045, 8.014, 8.285], [8.076, 9.159, 7.707], [2.138, 5.614, 23.694], [3.276, 10.162, 17.553], [9.134, 5.614, 23.69], [6.041, 7.996, 17.53], [9.152, 9.695, 20.172], [4.043, 6.03, 19.565], [2.131, 6.516, 16.614], [7.437, 0.393, 19.681], [9.127, 2.804, 23.75], [2.133, 0.363, 23.7], [0.385, 1.655, 23.328], [0.389, 0.402, 21.744], [0.426, 5.797, 19.632], [9.141, 9.493, 22.23], [9.139, 0.365, 23.702], [0.384, 3.128, 21.942], [3.886, 6.904, 23.326], [9.116, 4.395, 20.071], [5.558, 10.095, 20.012], [5.636, 8.054, 23.753], [7.44, 5.711, 19.59], [5.632, 0.363, 23.687], [2.112, 8.144, 17.871], [7.394, 0.396, 21.744], [2.137, 4.241, 22.223], [7.62, 9.611, 18.051], [2.13, 4.467, 20.078], [6.783, 1.783, 18.489], [5.628, 3.403, 17.726], [5.642, 4.5, 19.959], [9.131, 4.239, 22.224], [7.372, 5.65, 21.744], [9.186, 8.3, 18.631], [3.717, 0.452, 19.526], [2.138, 9.674, 19.951], [5.629, 4.243, 22.227], [2.138, 2.806, 23.751], [0.632, 1.817, 17.951], [2.136, 8.056, 23.752], [9.001, 1.76, 16.543], [0.175, 7.124, 17.978], [4.076, 7.605, 17.985], [7.39, 8.374, 21.941], [7.014, 4.2, 14.168], [5.631, 5.612, 23.705], [9.175, 6.936, 20.083], [3.874, 0.394, 21.739], [0.334, 4.365, 18.186], [5.637, 9.485, 22.223], [5.629, 2.804, 23.751], [5.857, 7.037, 19.515], [3.887, 8.37, 21.933], [5.497, 10.374, 11.03], [3.881, 1.654, 23.32], [2.232, 3.215, 18.43], [3.883, 3.118, 21.926], [2.143, 1.726, 19.922], [7.385, 6.903, 23.328], [0.389, 8.374, 21.931], [0.39, 5.651, 21.739], [7.379, 3.124, 21.932], [0.455, 0.584, 19.661], [0.389, 6.907, 23.322], [2.138, 9.492, 22.225], [3.89, 5.647, 21.742], [3.036, 4.994, 15.795], [2.159, 6.949, 19.596], [6.228, 6.934, 15.881], [7.382, 1.657, 23.322], [9.141, 8.054, 23.754], [3.834, 4.755, 18.008], [6.842, 1.513, 13.557], [9.21, 3.147, 18.297], [1.199, 8.94, 16.175], [7.043, 0.943, 11.642], [7.475, 4.328, 18.015], [6.642, 2.423, 16.084], [7.645, 6.058, 14.782], [9.192, 4.691, 15.536], [4.871, 4.138, 15.838], [0.238, 6.12, 15.835], [5.328, 2.63, 14.457], [1.532, 0.561, 14.962], [1.595, 5.552, 14.24], [9.446, 7.285, 14.832], [8.408, 2.947, 14.852], [4.21, 3.337, 12.976], [2.109, 3.484, 16.404], [5.648, 9.806, 16.51], [7.157, 0.644, 16.73], [9.172, 1.681, 19.677], [0.134, 0.42, 16.351], [7.812, 7.001, 17.928], [2.864, 5.36, 11.942]]}, "structure_after_r2SCAN": {"cell_angstrom": [10.5, 10.5, 29.0], "elements": "Si Si O O O Si O Si Si O O Si O O Si O O O O O O Si O O Si Si Si Si O O O Si O O O O Si O Si O O O O O Si O O O Si O O Si O Si O O Si O O O Si O Si O O O O O Si O Si O O O O Hf O Hf O Hf O O Hf O Hf Hf O O Hf O O O Hf O Hf O Hf O O O Hf O Hf O Hf Hf O Hf O O O O O O O O O O O O Hf O O O O Hf Hf O O Hf O O O Hf Hf Hf O Hf O O Hf O O O Zr O Zr O O Zr O O Mg Zr O O O Zr O O O Mg O Zr O O", "tags": "0110110001000111101101101011110110011101111111001001001110100000110001002121111122221222211212122111112211122121112121212212121212222122211122111111111111111111111111", "positions_angstrom": [[5.265, 9.789, 6.302], [7.6, 5.734, 9.365], [1.342, 8.384, 13.497], [4.364, 3.748, 6.707], [8.59, 5.063, 10.464], [10.221, 8.36, 13.921], [2.082, 4.79, 7.357], [4.171, 7.804, 8.315], [0.012, 1.104, 7.029], [3.371, 9.576, 11.92], [4.382, 6.175, 8.035], [0.307, 8.926, 6.037], [2.952, 1.602, 7.512], [3.93, 8.9, 14.753], [9.882, 9.071, 10.994], [9.068, -0.038, 10.892], [5.705, 8.307, 12.096], [5.263, 8.869, 7.679], [10.086, 2.827, 10.976], [0.981, 9.081, 10.692], [6.665, 4.502, 8.828], [4.729, 9.127, 11.095], [1.819, 2.932, 9.249], [0.81, 10.486, 6.14], [4.592, 9.936, 15.859], [8.231, 9.89, 6.274], [2.336, 9.12, 14.544], [6.44, 6.876, 11.912], [1.606, 3.15, 12.589], [4.657, 0.888, 15.185], [0.596, 0.721, 8.527], [4.431, 4.572, 12.07], [9.916, 1.895, 13.417], [3.448, 6.298, 5.666], [4.139, 8.991, 5.376], [5.38, 5.79, 12.445], [2.07, 10.172, 11.148], [7.301, 2.422, 10.353], [2.056, 1.378, 8.845], [9.542, 8.516, 12.469], [9.282, 8.09, 9.868], [0.501, 9.428, 17.841], [6.705, 6.719, 10.308], [4.573, 1.715, 18.183], [10.035, 4.374, 10.45], [1.19, 0.753, 11.925], [1.498, 8.148, 5.246], [10.365, 4.466, 8.834], [0.433, 2.134, 12.2], [6.758, 9.815, 5.616], [2.825, 8.132, 7.457], [6.096, 3.274, 9.704], [8.307, 6.558, 8.127], [2.994, 7.885, 5.849], [4.162, 8.168, 9.886], [2.786, 0.435, 9.898], [1.663, 4.762, 12.505], [8.932, 0.849, 6.666], [9.767, 9.568, 14.935], [9.318, 9.075, 5.348], [3.603, 5.219, 6.927], [0.397, 2.699, 6.918], [4.455, 2.186, 7.313], [5.073, 0.924, 6.476], [5.058, 3.69, 10.888], [0.43, 5.224, 11.538], [5.297, 2.321, 8.712], [10.45, 8.149, 7.456], [1.056, 3.74, 8.027], [7.691, 6.701, 12.889], [9.045, 8.014, 8.285], [8.076, 9.159, 7.707], [2.597, 5.143, 23.43], [3.721, 9.762, 17.286], [9.593, 5.143, 23.426], [6.482, 7.651, 17.358], [9.605, 9.221, 19.91], [4.49, 5.648, 19.351], [2.697, 6.14, 16.308], [7.903, -0.046, 19.42], [9.586, 2.334, 23.486], [2.592, -0.107, 23.436], [0.844, 1.185, 23.064], [0.848, -0.069, 21.48], [0.889, 5.366, 19.369], [9.6, 9.022, 21.966], [9.598, -0.106, 23.438], [0.843, 2.657, 21.678], [4.345, 6.433, 23.062], [9.586, 3.952, 19.833], [6.019, 9.624, 19.73], [6.094, 7.583, 23.489], [7.93, 5.285, 19.317], [6.09, -0.108, 23.422], [2.593, 7.715, 17.576], [7.853, -0.074, 21.48], [2.596, 3.77, 21.959], [8.077, 9.201, 17.785], [2.517, 4.01, 19.851], [7.248, 1.361, 18.256], [6.062, 3.022, 17.636], [6.149, 4.031, 19.697], [9.59, 3.768, 21.96], [7.831, 5.179, 21.48], [9.653, 7.879, 18.327], [4.169, -0.0, 19.26], [2.584, 9.228, 19.68], [6.088, 3.773, 21.963], [2.597, 2.335, 23.487], [1.087, 1.432, 17.725], [2.595, 7.585, 23.488], [9.435, 1.438, 16.332], [0.649, 6.709, 17.665], [4.543, 7.249, 17.846], [7.849, 7.903, 21.677], [7.327, 3.977, 14.002], [6.09, 5.141, 23.441], [9.648, 6.498, 19.782], [4.333, -0.076, 21.475], [0.78, 3.975, 17.908], [6.096, 9.014, 21.959], [6.088, 2.333, 23.487], [6.344, 6.589, 19.298], [4.346, 7.9, 21.669], [5.65, 10.388, 10.677], [4.34, 1.184, 23.056], [2.706, 2.806, 18.187], [4.342, 2.647, 21.662], [2.607, 1.279, 19.664], [7.844, 6.432, 23.064], [0.848, 7.903, 21.667], [0.849, 5.18, 21.475], [7.838, 2.653, 21.668], [0.916, 0.144, 19.408], [0.848, 6.437, 23.058], [2.597, 9.021, 21.961], [4.349, 5.176, 21.478], [3.48, 4.571, 15.405], [2.599, 6.516, 19.326], [6.538, 6.614, 15.703], [7.84, 1.187, 23.058], [9.6, 7.583, 23.49], [4.261, 4.316, 17.925], [7.025, 1.369, 13.184], [9.687, 2.713, 18.091], [1.666, 8.608, 15.941], [7.317, 0.756, 11.336], [7.969, 3.9, 17.764], [7.037, 2.008, 15.817], [7.989, 5.815, 14.624], [9.546, 4.435, 15.359], [5.328, 3.769, 15.828], [0.653, 5.777, 15.659], [5.67, 2.373, 14.328], [1.953, 0.202, 14.669], [1.821, 5.228, 14.05], [9.824, 6.973, 14.68], [8.737, 2.729, 14.745], [4.271, 3.718, 13.462], [2.589, 3.106, 16.158], [6.086, 9.441, 16.265], [7.628, 0.247, 16.467], [9.634, 1.225, 19.451], [0.597, 0.107, 16.106], [8.252, 6.598, 17.646], [2.991, 5.162, 11.67]]}, "run_times": ["melt and quench of 2 cells with the learned potential PET-MAD, 64 runs (166 atoms): 2,265 to 5,915 s each on 4 vCPUs (AMD EPYC, Intel Xeon).", "r²SCAN relaxation, 128 runs (166 atoms): 116 to 1,186 s each on 16 vCPUs (AMD EPYC, Intel Xeon).", "HSE06 single point, 4 runs (166 atoms): 663 to 795 s each on 16 vCPUs (AMD EPYC, Intel Xeon)."]}